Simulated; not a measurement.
{"formula": "RhO(PO4)", "space_group": "C2/c", "property": "Bader charges", "method": {"name": "r²SCAN, with Bader's analysis of the density", "program": "our DFT code", "known_error": "In our tests on over 100 crystals, our DFT code's and VASP's mean charges of an element differed by 0.01 e in the median, and by about 0.3 e at most, in perchlorates, where our DFT code's match a calculation with all the electrons."}, "notes": ["Sites are numbered by element in the order of the structure's list, and are given only where an element's atoms differ by 0.05 e or more.", "A Bader charge is not an oxidation state: in a salt it's usually smaller, and in an alloy it also counts how the atoms share the space.", "Our own script averages the atoms' charges, and gives any maximum of the density on a bond between two like atoms of a non-metal or metalloid to those atoms.", "Electrons between the atoms, as in an electride, count as an atom's unless the density has a maximum there.", "The remaining notes are on the crystal's structure and ground state.", "Without a U, r²SCAN can turn an insulating oxide or halide with moments into a metal.", "r²SCAN can give a metal moments that are too large, or that the real one lacks, and can choose the wrong order."], "caution": "The crystal's structure or ground state is in some doubt; see the notes after the results.", "values": {"mean_charges_e": {"Rh": 1.94, "P": 3.87, "O": -1.16}, "charges_of_unlike_sites_e": {"O1": -0.64, "O2": -1.29, "O3": -1.3}, "mean_basin_volumes_Å3": {"Rh": 10.1, "P": 2.8, "O": 13.8}}, "structure": {"cell": {"a": 6.506, "b": 8.069, "c": 6.95, "beta": 115.47}, "sites": [["Rh", "4a", 0, 0, 0], ["P", "4e", 0, 0.3228, 0.25], ["O", "4e", 0, 0.9196, 0.25], ["O", "8f", 0.1136, 0.2166, 0.1386], ["O", "8f", 0.1809, 0.4347, 0.4155]], "relaxed_in": "r²SCAN", "starting_structure": "a calculated one from the Open Quantum Materials Database"}, "ground_state": {"method": "r²SCAN", "program": "our DFT code", "energy_above_hull_meV_per_atom": 91, "magnetic_order": "ferromagnetic"}, "notes_on_the_results": {"notes": ["The remaining notes are on the crystal's structure and ground state.", "The ground state leaves out spin–orbit coupling, which is strong on Rh, and can change or remove the moments, and with them the order and any gap."]}, "run_times": {"this_property": ["Our DFT code, r²SCAN single point with Bader charges (14 atoms, 768 k-points, spin-polarised): 50 s on 16 vCPUs (AMD EPYC)."]}}